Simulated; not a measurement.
{"material": "amorphous SiO₂/largely crystalline HfO₂ with an oxide layer of 50% Dy and 50% W", "family": "dipole layers between amorphous silica and largely crystalline hafnia", "design": {"dopant": "Dy", "codopant": "W", "share": 50}, "added_cations_1e14_per_cm2": {"Dy": 3.63, "W": 3.63}, "method": "Learned potentials made this structure. NEP89 quenched the two films, and PET-MAD relaxed them, and then, with every mass set to 25 u, melted the middle of the stack at 5000 K, held it at 3200 K for 4.5 ps, cooled it to 1400 K in 9 ps and then to 100 K, and relaxed it. r²SCAN in our DFT code at 500 eV (PAW, Γ point, dipole correction) then relaxed it for up to 12 steps, towards 0.12 eV/Å. Atoms tagged 0 stayed where the potentials put them, and those tagged 2 moved as one body. The undoped stacks' and crystalline oxides' values were calculated beforehand in our DFT code, with the same PAW files. A threshold shift is the vacuum step of a blank, which is the same stack with a layer of HfO₂, less this stack's. The learned potential is poor for open 4f shells, so it melted Y in place of Dy, and only the DFT relaxation tells the two apart. There Dy is trivalent, with its 4f electrons held in the core, so their levels are left out of the gap.", "check_against_measurements": "This method missed its check: for six elements, differences between mean shifts were 0.32 V off, where 0.25 was allowed and predicting no change gives 0.44. That supports a large change's direction, and not its size. The other quantities are unchecked. Measured with Dy alone, in other stacks: about −0.25 V from a 1 nm cap, of which an unknown share reached the interface (Van Elshocht et al., Journal of Vacuum Science and Technology B 27, 209, 2009). No measured shift was compared for W.", "limits": "There is no silicon channel, gate metal or fixed charge, and the layer was put at the interface by hand. The potentials have no explicit long-range electrostatics. PET-MAD's energies favour large dipoles more than r²SCAN's do, so it probably exaggerates differences between layers. The slab's free faces can set its gap. The melt's height is fixed by an assumed volume for each oxide, which the added thickness mostly repeats.", "note": "This is one small glass. Its step scatters from glass to glass by 0.6 to 1.2 V, depending on the layer, so only the mean of many is a prediction. A state's shares are as our DFT code divides it among the atoms, and another division would give other shares.", "caution": "Some of these results are doubtful; see the notes after them.", "zero_of_the_shifts": "The blank only adds HfO₂ to HfO₂, which should shift nothing, yet its vacuum step lies 0.26 ± 0.05 V from that of the stack with no layer, for an unknown cause. So the zero of these shifts is unsure by about that much, and those from the blank were mostly more negative than the measured ones.", "threshold_shift_of_all_cells_V": {"mean": -0.297, "standard_error": 0.073, "cells": 128, "mean_from_the_stack_with_no_layer": -0.032}, "r2SCAN": {"vacuum_step_hafnia_less_silica_eV": 0.118, "slab_gap_eV": 2.763, "highest_filled_state_shares": {"Si": 0.0, "O": 0.95, "Hf": 0.05, "Dy": 0.0, "W": 0.0}, "lowest_empty_state_shares": {"Si": 0.01, "O": 0.38, "Hf": 0.04, "Dy": 0.01, "W": 0.56}, "threshold_shift_V": -1.913, "largest_force_left_eV_per_angstrom": 0.331, "dopants": {"Dy": {"effective_coordination_number": 5.88, "oxygen_bond_angstrom": 2.299, "share_of_its_oxygens_on_Si": 0.24, "share_of_its_oxygens_on_Hf": 0.62}, "W": {"effective_coordination_number": 4.3, "oxygen_bond_angstrom": 1.82, "share_of_its_oxygens_on_Si": 0.05, "share_of_its_oxygens_on_Hf": 0.63}}, "Si_O_Si_bridges": 46, "oxygens_on_one_Si": 4, "O_O_bonds": 0}, "structure_from_the_learned_potentials": {"cell_angstrom": [10.5, 10.5, 30.0], "elements": "Si O O Si O O Si O O O O O O O O O O O Si Si O Si O O O O Si Si O O Si O O Si Si O Si O Si Si O O O O Si Si O O O O O O O Si Si O O O Si Si Si O O Si O O O Si O O O Si O O O O Hf O O O O Hf O O O O Hf O O O O O O Hf O Hf O O Hf O O O O Hf Hf Hf Hf Hf O Hf Hf Hf Hf O Hf Hf Hf O Hf O O O O Hf O Hf O O O O O O O O O O Hf O O Hf O Hf O O O O O O O O O Dy W O O O O O Dy W O Dy O O O O O W Dy W", "tags": "00100110100011011001000010011011101100100111100001101101110010010111010111121121111211222212122221221222112121112122112211122111221212221122211211111111111111111111111111", "positions_angstrom": [[9.808, 4.388, 6.097], [6.827, 3.411, 7.891], [10.071, 6.476, 12.052], [0.954, 9.727, 6.545], [6.502, 7.398, 5.549], [5.076, 6.999, 9.902], [2.909, 4.416, 9.081], [2.878, 5.903, 8.453], [8.713, 7.261, 9.868], [0.759, 0.532, 5.559], [5.803, 4.938, 6.101], [9.678, 7.114, 7.552], [6.481, 6.271, 11.951], [4.37, 1.18, 11.806], [9.866, 4.404, 7.712], [2.97, 8.244, 9.472], [7.023, 0.806, 11.703], [4.779, 7.23, 7.386], [6.358, 0.833, 6.533], [7.903, 10.12, 10.984], [8.28, 4.0, 5.703], [10.03, 7.358, 5.989], [0.396, 3.266, 5.604], [7.738, 0.859, 7.431], [6.522, 4.572, 10.087], [0.888, 8.255, 5.863], [6.811, 3.658, 6.294], [10.174, 6.956, 10.501], [2.512, 9.965, 11.4], [4.859, 0.7, 7.249], [0.254, 4.3, 8.981], [2.31, 7.676, 12.286], [6.021, 3.33, 12.233], [3.263, 0.778, 7.683], [5.843, 3.474, 9.129], [2.52, 4.251, 10.675], [3.914, 7.117, 8.729], [10.159, 9.804, 7.567], [5.842, 1.868, 11.487], [6.037, 6.415, 6.744], [4.265, 3.652, 8.71], [0.526, 4.051, 12.54], [5.846, 2.06, 9.884], [1.644, 3.812, 8.333], [5.891, 7.633, 11.187], [0.844, 1.93, 6.409], [7.196, 6.24, 7.902], [6.655, 10.052, 5.552], [10.175, 5.834, 5.423], [5.314, 4.541, 16.07], [0.356, 5.75, 9.691], [2.39, 1.992, 6.972], [0.571, 8.292, 10.426], [3.008, 0.944, 10.91], [7.415, 8.677, 5.946], [8.838, 9.706, 12.282], [0.009, 3.248, 10.185], [3.175, 0.964, 9.311], [9.21, 0.554, 8.078], [8.287, 7.394, 8.321], [1.238, 3.374, 11.27], [6.299, 2.237, 5.688], [8.869, 8.301, 5.301], [2.127, 8.436, 10.862], [10.222, 1.77, 7.609], [8.346, 4.452, 12.192], [6.941, 8.83, 10.641], [6.82, 4.7, 11.673], [7.6, 8.695, 7.588], [8.78, 0.171, 9.673], [2.43, 9.941, 7.213], [9.715, 5.031, 12.832], [4.572, 5.064, 19.032], [9.847, 5.534, 21.025], [1.895, 9.981, 17.606], [6.295, 8.962, 24.687], [7.328, 0.455, 16.631], [0.822, 8.213, 19.556], [2.797, 8.964, 24.689], [7.135, 2.708, 19.832], [9.602, 2.797, 20.832], [1.149, 6.599, 20.605], [8.562, 2.01, 16.814], [4.542, 6.559, 22.685], [3.634, 7.844, 17.766], [2.759, 4.362, 17.174], [4.54, 2.561, 24.261], [9.794, 6.523, 24.646], [1.044, 9.284, 22.876], [2.794, 3.71, 24.699], [4.76, 7.476, 14.984], [6.291, 1.268, 24.632], [7.677, 10.353, 18.696], [2.794, 10.399, 23.156], [1.036, 1.313, 22.676], [6.296, 10.399, 23.159], [4.54, 1.308, 22.675], [9.884, 5.461, 14.339], [9.795, 10.403, 23.162], [9.795, 8.966, 24.694], [2.396, 8.489, 15.258], [4.545, 9.282, 22.87], [8.044, 1.312, 22.68], [4.546, 7.815, 24.266], [0.717, 1.642, 20.558], [8.254, 4.377, 20.48], [1.041, 2.561, 24.266], [4.332, 1.19, 20.463], [6.289, 3.71, 24.689], [2.8, 3.998, 19.31], [7.268, 8.412, 18.609], [10.018, 5.8, 17.744], [8.047, 7.815, 24.266], [6.223, 0.368, 21.005], [6.292, 5.15, 23.165], [2.792, 5.15, 23.171], [4.766, 6.354, 20.531], [0.079, 8.944, 14.249], [1.044, 7.817, 24.271], [9.792, 1.271, 24.636], [6.424, 5.167, 21.064], [2.634, 0.0, 20.903], [4.201, 10.434, 18.881], [9.794, 5.153, 23.172], [8.047, 6.561, 22.684], [0.644, 9.109, 16.304], [9.891, 1.232, 18.853], [4.294, 2.543, 18.879], [8.045, 4.035, 22.879], [8.048, 9.284, 22.874], [2.767, 5.219, 21.002], [2.794, 6.522, 24.642], [9.85, 0.138, 21.079], [2.79, 1.268, 24.627], [1.043, 4.037, 22.884], [6.297, 6.52, 24.636], [8.099, 1.048, 20.425], [0.669, 1.169, 16.116], [4.539, 4.032, 22.874], [8.042, 2.564, 24.266], [9.791, 3.712, 24.698], [2.634, 9.104, 19.328], [2.618, 2.553, 20.766], [1.04, 6.564, 22.688], [5.999, 7.726, 19.859], [7.411, 0.102, 14.612], [6.194, 8.886, 16.938], [1.864, 1.909, 11.519], [5.014, 8.444, 12.232], [8.789, 7.295, 18.297], [7.91, 7.867, 14.207], [1.121, 6.808, 14.151], [4.422, 8.525, 16.307], [3.121, 7.596, 20.522], [10.405, 3.938, 16.886], [9.122, 9.641, 16.154], [1.054, 5.373, 18.969], [4.234, 10.191, 15.575], [6.156, 3.585, 18.014], [3.604, 4.263, 15.633], [3.412, 2.542, 15.249], [3.573, 9.22, 13.424], [0.391, 7.121, 16.464], [8.308, 4.729, 18.526], [1.473, 2.418, 18.522], [5.81, 1.638, 16.936], [2.806, 5.367, 14.47], [8.711, 9.35, 14.157], [3.475, 1.21, 17.167], [10.366, 2.178, 17.317]]}, "structure_after_r2SCAN": {"cell_angstrom": [10.5, 10.5, 30.0], "elements": "Si O O Si O O Si O O O O O O O O O O O Si Si O Si O O O O Si Si O O Si O O Si Si O Si O Si Si O O O O Si Si O O O O O O O Si Si O O O Si Si Si O O Si O O O Si O O O Si O O O O Hf O O O O Hf O O O O Hf O O O O O O Hf O Hf O O Hf O O O O Hf Hf Hf Hf Hf O Hf Hf Hf Hf O Hf Hf Hf O Hf O O O O Hf O Hf O O O O O O O O O O Hf O O Hf O Hf O O O O O O O O O Dy W O O O O O Dy W O Dy O O O O O W Dy W", "tags": "00100110100011011001000010011011101100100111100001101101110010010111010111121121111211222212122221221222112121112122112211122111221212221122211211111111111111111111111111", "positions_angstrom": [[9.808, 4.388, 6.097], [6.827, 3.411, 7.891], [10.098, 6.404, 12.08], [0.954, 9.727, 6.545], [6.502, 7.398, 5.549], [5.006, 6.974, 9.942], [2.909, 4.422, 9.088], [2.878, 5.903, 8.453], [8.7, 7.204, 9.871], [0.759, 0.532, 5.559], [5.803, 4.938, 6.101], [9.678, 7.114, 7.552], [6.412, 6.21, 11.943], [4.393, 1.04, 11.681], [9.866, 4.404, 7.712], [2.974, 8.316, 9.314], [7.071, 0.715, 11.666], [4.779, 7.23, 7.386], [6.358, 0.833, 6.533], [7.928, 10.021, 10.918], [8.28, 4.0, 5.703], [10.03, 7.358, 5.989], [0.396, 3.266, 5.604], [7.738, 0.859, 7.431], [6.567, 4.506, 10.116], [0.888, 8.255, 5.863], [6.811, 3.658, 6.294], [10.155, 6.904, 10.522], [2.383, 9.993, 11.227], [4.859, 0.7, 7.249], [0.246, 4.264, 8.988], [2.495, 7.603, 11.997], [5.992, 3.232, 12.209], [3.263, 0.778, 7.683], [5.849, 3.452, 9.136], [2.514, 4.284, 10.682], [3.914, 7.117, 8.729], [10.159, 9.804, 7.567], [5.874, 1.762, 11.44], [6.037, 6.415, 6.744], [4.265, 3.652, 8.71], [0.542, 4.091, 12.564], [5.872, 2.015, 9.847], [1.648, 3.797, 8.35], [5.86, 7.603, 11.211], [0.844, 1.93, 6.409], [7.196, 6.24, 7.902], [6.655, 10.052, 5.552], [10.175, 5.834, 5.423], [5.798, 3.903, 15.152], [0.333, 5.7, 9.709], [2.39, 1.992, 6.972], [0.557, 8.223, 10.341], [2.979, 0.957, 10.852], [7.415, 8.677, 5.946], [9.032, 9.479, 11.99], [0.028, 3.216, 10.208], [3.154, 1.042, 9.274], [9.21, 0.554, 8.078], [8.287, 7.394, 8.321], [1.252, 3.396, 11.296], [6.299, 2.237, 5.688], [8.869, 8.301, 5.301], [2.117, 8.44, 10.695], [10.222, 1.77, 7.609], [8.31, 4.444, 12.311], [6.899, 8.772, 10.575], [6.798, 4.649, 11.716], [7.6, 8.695, 7.588], [8.771, 0.153, 9.63], [2.43, 9.941, 7.213], [9.691, 5.019, 12.936], [4.859, 4.671, 18.2], [10.221, 5.073, 20.243], [2.334, 9.603, 17.005], [6.668, 8.498, 23.923], [7.569, 0.046, 16.138], [1.226, 7.754, 18.73], [3.17, 8.501, 23.925], [7.538, 2.246, 19.046], [9.979, 2.343, 20.07], [1.481, 6.089, 19.771], [8.963, 1.484, 16.088], [4.915, 6.096, 21.921], [4.033, 7.39, 17.253], [3.368, 3.384, 16.338], [4.913, 2.098, 23.497], [10.166, 6.059, 23.882], [1.417, 8.82, 22.112], [3.167, 3.246, 23.935], [5.133, 6.632, 14.74], [6.664, 0.805, 23.868], [8.038, 9.868, 18.072], [3.167, 9.935, 22.392], [1.409, 0.85, 21.912], [6.669, 9.936, 22.395], [4.913, 0.845, 21.912], [9.936, 5.3, 14.48], [10.168, 9.94, 22.398], [10.168, 8.503, 23.93], [2.876, 8.089, 14.783], [4.918, 8.818, 22.106], [8.417, 0.849, 21.916], [4.918, 7.352, 23.502], [1.093, 1.173, 19.817], [8.644, 3.915, 19.689], [1.414, 2.098, 23.502], [4.743, 0.767, 19.774], [6.662, 3.246, 23.925], [3.118, 3.521, 18.547], [7.753, 7.905, 17.875], [10.342, 5.229, 16.692], [8.42, 7.352, 23.502], [6.602, -0.072, 20.283], [6.665, 4.686, 22.401], [3.166, 4.687, 22.408], [5.123, 5.894, 19.755], [0.452, 8.542, 13.87], [1.418, 7.354, 23.507], [10.165, 0.807, 23.873], [6.767, 4.662, 20.26], [3.016, -0.414, 20.207], [4.614, 10.012, 18.212], [10.167, 4.689, 22.408], [8.42, 6.098, 21.92], [0.978, 8.642, 15.931], [10.275, 0.713, 18.117], [4.72, 2.138, 18.285], [8.418, 3.572, 22.115], [8.421, 8.821, 22.11], [3.108, 4.761, 20.206], [3.167, 6.059, 23.878], [10.225, -0.335, 20.328], [3.163, 0.804, 23.863], [1.416, 3.573, 22.12], [6.67, 6.056, 23.873], [8.482, 0.61, 19.723], [1.052, 0.529, 15.354], [4.912, 3.569, 22.11], [8.415, 2.1, 23.502], [10.164, 3.249, 23.934], [3.04, 8.673, 18.715], [2.94, 2.136, 20.033], [1.413, 6.1, 21.924], [6.441, 7.179, 19.056], [7.753, -0.358, 14.188], [6.574, 8.404, 16.331], [1.92, 1.95, 11.55], [5.064, 8.462, 12.281], [9.226, 6.76, 17.386], [8.215, 7.428, 13.807], [1.727, 6.421, 13.757], [4.772, 7.967, 15.746], [3.488, 7.148, 19.867], [10.917, 3.301, 16.064], [9.438, 9.116, 15.768], [1.401, 4.863, 18.096], [4.716, 9.742, 15.089], [6.471, 3.265, 17.344], [4.118, 3.523, 14.742], [3.931, 1.812, 14.26], [3.574, 9.489, 13.221], [1.08, 6.668, 15.907], [8.688, 4.238, 17.716], [1.871, 1.85, 17.777], [6.142, 1.317, 16.328], [3.191, 4.721, 13.768], [9.063, 8.896, 13.826], [3.87, 0.817, 16.571], [10.764, 1.584, 16.556]]}, "notes_on_the_results": {"known_limit": "Where our DFT code holds a lanthanide's 4f shell in the core, it uses pslibrary's PAW files with an added f projector. That projector was set by agreement with VASP, so a repeat in VASP isn't wholly independent. "}, "run_times": ["melt and quench of 2 cells with the learned potential PET-MAD, 64 runs (170 atoms): 2,054 to 5,430 s each on 4 vCPUs (AMD EPYC, Intel Xeon).", "r²SCAN relaxation in our DFT code, 128 runs (170 atoms): 115 to 960 s each on 16 vCPUs (AMD EPYC, Intel Xeon).", "HSE06 single point in our DFT code, 4 runs (170 atoms): 704 to 1,156 s each on 16 vCPUs (AMD EPYC, Intel Xeon)."]}